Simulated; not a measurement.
{"formula": "K3Cu3Ta2S8", "space_group": "C2/c", "property": "band gap under pressure", "method": {"name": "r²SCAN+rVV10, from cells of slightly less and more volume with the shape and atoms relaxed, at 0 K", "program": "dft", "known_error": "In our tests of r²SCAN on nine mostly stiff crystals without moments, the gap's dE/d ln V was on average 1.0 eV from the measured one and its dE/dP 7 meV per GPa, though a soft crystal's error per GPa can be many times that."}, "notes": ["The slopes leave out spin–orbit coupling, which can change them.", "The remaining notes are on the crystal's structure and ground state.", "r²SCAN+rVV10 puts Cu's and Ag's filled d levels too high, so such a compound's gap is typically 0.6 to 1.1 eV too narrow, and can close."], "caution": "Some of these results are doubtful; see the notes after them.", "structure": {"cell": {"a": 23.325, "b": 5.51, "c": 14.196, "beta": 121}, "sites": [["K", "4a", 0, 0, 0], ["K", "8f", 0.1898, 0.4669, 0.0932], ["Cu", "4e", 0, 0.7261, 0.25], ["Cu", "8f", 0.1231, 0.2217, 0.2816], ["Ta", "8f", 0.1269, 0.2785, 0.7807], ["S", "8f", 0.038, 0.4837, 0.1591], ["S", "8f", 0.0916, 0.0425, 0.8753], ["S", "8f", 0.1575, 0.0262, 0.6866], ["S", "8f", 0.2125, 0.4727, 0.3929]], "relaxed_in": "r²SCAN+rVV10", "starting_structure": "a calculated one from the Materials Project"}, "values": {"gap_slope_with_pressure_meV_per_GPa": -59.0, "gap_slope_with_log_volume_eV": 1.04, "least_direct_gap_slope_with_log_volume_eV": 0.1, "hydrostatic_bulk_modulus_GPa": 17.6}, "ground_state": {"method": "r²SCAN+rVV10", "program": "dft", "energy_above_hull_meV_per_atom": 0, "band_gap_eV": 2.39, "band_gap_with_spin_orbit_eV": 2.35, "magnetic_order": "none"}, "notes_on_the_results": {"notes": ["With 2% less and more volume (steps of 0.02 in ln V), and the shape and atoms relaxed, the pressure changes by +0.37 and −0.33 GPa, which is a bulk modulus of 17.6 GPa. Each 1% of volume changes a by 0.40%, b by 0.11% and c by 0.19%, and the angles too.", "The r²SCAN+rVV10 gap changes by −24 meV when squeezed and by +18 meV when stretched, so dE/d ln V is 1.04 eV and dE/dP is −59.0 meV per GPa.", "The least direct gap changes by −3 meV when squeezed and by +1 meV when stretched, so its dE/d ln V is 0.10 eV and its dE/dP is −5.8 meV per GPa. The two sides differ, so that slope is rough.", "A slope of under 1 eV in the volume is within the method's error, so even its sign is unsure."]}, "run_times": {"this_property": ["r²SCAN+rVV10 relaxation in a fixed cell, 9 runs (32 atoms, 60 k-points): from 26 s (3 steps) to 2.2 min (4 steps) on 16 vCPUs, summing to 9.0 min.", "r²SCAN+rVV10 single point with band energies, 3 runs (32 atoms): from 15 s (16 k-points, bands at 15 k-points) to 32 s (24 k-points, bands at 14 k-points) on 16 vCPUs, summing to 71 s.", "Together these used 2.7 vCPU-hours."]}}